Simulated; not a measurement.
{"formula": "Ti6RuTe2", "space_group": "P-62m", "property": "Bader charges", "method": {"name": "r²SCAN, with Bader's analysis of the density", "program": "our DFT code", "known_error": "In our tests on over 100 crystals, our DFT code's and VASP's mean charges of an element differed by 0.01 e in the median, and by about 0.3 e at most, in perchlorates, where our DFT code's match a calculation with all the electrons."}, "notes": ["Sites are numbered by element in the order of the structure's list, and are given only where an element's atoms differ by 0.05 e or more.", "A Bader charge is not an oxidation state: in a salt it's usually smaller, and in an alloy it also counts how the atoms share the space.", "Our own script averages the atoms' charges, and gives any maximum of the density on a bond between two like atoms of a non-metal or metalloid to those atoms.", "Electrons between the atoms, as in an electride, count as an atom's unless the density has a maximum there.", "The values leave out spin–orbit coupling."], "structure": {"cell": {"a": 7.343, "c": 3.436}, "sites": [["Ti", "3f", 0.4008, 0, 0], ["Ti", "3g", 0.7518, 0, 0.5], ["Ru", "1a", 0, 0, 0], ["Te", "2d", "1/3", "2/3", 0.5]], "relaxed_in": "r²SCAN", "starting_structure": "a calculated one from the Open Quantum Materials Database"}, "values": {"mean_charges_e": {"Ti": 1.01, "Ru": -2.58, "Te": -1.74}, "charges_of_unlike_sites_e": {"Ti1": 0.97, "Ti2": 1.06}, "mean_basin_volumes_Å3": {"Ti": 12.7, "Ru": 26.5, "Te": 28.9}}, "ground_state": {"method": "r²SCAN", "program": "our DFT code", "energy_above_hull_meV_per_atom": 110, "magnetic_order": "none"}, "run_times": {"this_property": ["Our DFT code, r²SCAN single point with Bader charges (9 atoms, 686 k-points): 38 s on 4 vCPUs (AMD EPYC)."]}}